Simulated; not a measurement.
{"formula": "Ag2GaAlO4", "space_group": "P-3m1", "property": "lattice thermal conductivity", "of": {"temperature_K": 300}, "method": {"name": "the phonons' Boltzmann equation with three-phonon, four-phonon and isotope scattering, and wave-like tunnelling between branches, on forces from r²SCAN", "program": "The DFT code, phono3py 4.13 and FourPhonon 1.3, with our own scripts for the force constants", "known_error": "In our test of r²SCAN near 300 K on 44 crystals that are bonded in three dimensions, it lay typically 13% above single crystals' measured values and 50% above polycrystals', and one in ten was off by a factor of 2."}, "notes": ["Ga and Al are ordered here on sites with like surroundings, over which a real sample may mix them at random. The conductivity is the ordered model's. Scattering by disorder is left out, so the disordered alloy's may be several times lower, above all where it mixes unlike masses.", "The conductivity is a mean over directions, for the perfect lattice as it is at 0 K, whether or not that survives to this temperature.", "The force constants were fitted to the forces in 108 randomly displaced supercells, with Born charges found by perturbation theory with r²SCAN.", "The strongest bonds set the cubic forces' share, which says little of a loosely held atom.", "The carriers' medians are weighted by the heat that each mode carries, and that of the free path needn't be the product of the other two. These medians follow whichever modes still carry the heat, so more scattering can raise them.", "Branches are counted from the lowest at each wavevector.", "The phonons' mesh has 1,445 wavevectors, and a listed mode's share of the heat is that of all its equivalent wavevectors together. The modes nearest Γ also stand for the longer waves that the mesh misses, so their shares, and those of the lowest frequencies, depend on the mesh.", "Tunnelling between branches is in the conductivity, and is left out of the shares of the heat and of the medians.", "The grains' walls are taken to scatter every phonon. The values by axis within one grain have the bulk crystal's tunnelling.", "An element's sites are numbered in the order in which the structure lists them.", "Wavevectors q are in the reciprocal axes of the conventional cell.", "The remaining notes are on the crystal's structure and ground state.", "r²SCAN puts Cu's and Ag's filled d levels too high, so such a compound's gap is typically 0.8 to 1.5 eV too narrow, and can close."], "structure": {"cell": {"a": 2.931, "c": 12.349}, "sites": [["Ag", "2d", "1/3", "2/3", 0.253], ["Ga", "1a", 0, 0, 0], ["Al", "1b", 0, 0, 0.5], ["O", "2d", "1/3", "2/3", 0.0827], ["O", "2d", "1/3", "2/3", 0.4238]], "relaxed_in": "r²SCAN", "starting_structure": "a calculated one from the Open Quantum Materials Database"}, "values": {"conductivity_W_per_m_K": 28, "conductivity_by_axis_W_per_m_K": {"a": 28, "b": 28, "c": 26}, "isotopically_pure_conductivity_W_per_m_K": 28, "conductivity_in_100_nm_grains_W_per_m_K": 18, "conductivity_by_axis_within_one_100_nm_grain_W_per_m_K": {"a": 20, "b": 20, "c": 13}, "frequency_below_which_heat_is_carried_in_100_nm_grains_cm-1": {"50%": 129, "90%": 354}, "percent_of_heat_by_the_lowest_three_branches_in_100_nm_grains": 22, "lattice_thermal_diffusivity_mm2_per_s": 10, "isochoric_heat_capacity_MJ_per_m3_K": 2.76, "heat_carriers": {"median_free_path_nm": 44, "median_speed_km_per_s": 3.9, "median_lifetime_ps": 12, "percent_of_heat_capacity_that_carries_half_the_heat": 4.1}, "frequency_below_which_heat_is_carried_cm-1": {"50%": 107, "90%": 301}, "percent_of_heat_by_frequency_cm-1": {"0 to 50": 15, "50 to 100": 32, "100 to 150": 22, "150 to 200": 11, "200 to 250": 6, "250 to 300": 4, "300 to 350": 3, "350 to 400": 3, "over 400": 4}, "percent_of_heat_by_branch": {"1": 10, "2": 10, "3": 8, "4": 7, "5": 10, "6": 10, "7 to 24": 46}, "modes_that_carry_the_most_heat": [{"branch": 5, "at": "q = (0, 0, 1/5)", "equivalent_wavevectors": 2, "frequency_cm-1": 45, "speed_km_per_s": 8.3, "lifetime_ps": 100, "percent_of_heat": 2.2}, {"branch": 2, "at": "q = (1/17, 1/17, 1/5)", "equivalent_wavevectors": 12, "frequency_cm-1": 47, "speed_km_per_s": 5.8, "lifetime_ps": 31, "percent_of_heat": 1.9}, {"branch": 1, "at": "q = (1/17, 0, 0)", "equivalent_wavevectors": 6, "frequency_cm-1": 12, "speed_km_per_s": 1.8, "lifetime_ps": 400, "percent_of_heat": 1.8}, {"branch": 6, "at": "q = (1/17, 1/17, 2/5)", "equivalent_wavevectors": 12, "frequency_cm-1": 90, "speed_km_per_s": 5.9, "lifetime_ps": 28, "percent_of_heat": 1.5}, {"branch": 7, "at": "q = (0, 1/17, 2/5)", "equivalent_wavevectors": 6, "frequency_cm-1": 90, "speed_km_per_s": 6.8, "lifetime_ps": 30, "percent_of_heat": 1.1}, {"branch": 7, "at": "q = (1/17, 0, 2/5)", "equivalent_wavevectors": 6, "frequency_cm-1": 90, "speed_km_per_s": 6.5, "lifetime_ps": 30, "percent_of_heat": 1.0}, {"branch": 1, "at": "q = (1/17, 2/17, 1/5)", "equivalent_wavevectors": 12, "frequency_cm-1": 56, "speed_km_per_s": 4.9, "lifetime_ps": 24, "percent_of_heat": 0.9}, {"branch": 1, "at": "q = (2/17, 1/17, 1/5)", "equivalent_wavevectors": 12, "frequency_cm-1": 56, "speed_km_per_s": 5.0, "lifetime_ps": 22, "percent_of_heat": 0.9}], "heat_capacity_weighted_anharmonic_linewidth_percent_of_frequency": 1.1, "cubic_forces_at_classical_thermal_displacements_percent_of_harmonic": 16, "four_phonon_percent_of_heat_carrying_phonons_scattering": 12, "tunnelling_percent_of_conductivity": 1}, "ground_state": {"method": "r²SCAN", "program": "dft", "energy_above_hull_meV_per_atom": 8, "magnetic_order": "none"}, "notes_on_the_results": {"notes": ["The conductivity would be 28% higher without four-phonon scattering, and 4% lower in the relaxation-time approximation. The rise without four-phonon scattering is more than those collisions' share suggests, partly since it rests on modes with little other scattering, which are sampled coarsely.", "Our own correction for the longest sound waves, which phono3py's mesh samples poorly, gives 4% of the conductivity.", "By the fitted force constants, the lowest optical mode at Γ is 40 cm⁻¹, moving the atoms mostly perpendicular to c, with 41% of its kinetic energy on Ga, 38% on O (20% on O2 and 17% on O1) and 18% on Al; and the lowest mode of the waves that double the cell, at A, is 20 cm⁻¹, moving the atoms mostly perpendicular to c, with 42% of its kinetic energy on Ga, 38% on Ag and 19% on O (19% on O1). Under 40 cm⁻¹ the fit can be off by tens of cm⁻¹, and can hide a weak instability.", "A separate calculation of its harmonic spectrum, by frozen waves, found no imaginary mode at its own wavevectors."]}, "run_times": {"this_property": ["Drawing of randomly displaced supercells: 1 s on 4 vCPUs (AMD EPYC).", "r²SCAN single point, 56 runs: from 10 s (24 atoms, 50 k-points) to 18 s (40 atoms, 24 k-points) on 16 vCPUs (AMD EPYC), summing to 14 min.", "r²SCAN single point, 56 runs: from 14 s (24 atoms, 36 k-points) to 48 s (32 atoms, 24 k-points) on 4 vCPUs (AMD EPYC), summing to 24 min.", "r²SCAN DFPT permittivity and Born charges with their ground state (8 atoms, 225 k-points, further k-points of its own for the field's response): 8 s on 16 vCPUs (AMD EPYC).", "phono3py and FourPhonon, phonon Boltzmann transport with three-phonon scattering and randomly sampled four-phonon processes, after a fit of force constants to given forces (8 atoms, 1,445 three-phonon q-points): 8.0 min on 16 vCPUs (AMD EPYC).", "Together these used 7.4 vCPU-hours."]}}